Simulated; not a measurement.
{"material": "amorphous Mo₅₂W₂₅Ni₁₄Co₉", "nominal_atomic_percent": {"Co": 9.0, "Mo": 52.0, "Ni": 14.0, "W": 25.0}, "how_its_cells_were_made": "The learned potential PET-OMat-S 1.0 cooled 6 melts of about 100 atoms (starting temperature 2300 to 2700 K) at 18 to 61 K/ps, with its pressure corrected to DFT's, to 45% of their starting temperature, and then to 300 K in a few ps. VASP, in r²SCAN at one k-point, with collinear spin from a ferromagnetic start, then relaxed each glass's atoms and volume at 0 K. So fast a quench leaves more disorder than a real glass has, and the composition may really crystallise or unmix.", "cell": "Number 5 of 6. One cell's values scatter about the glass's.", "atoms_in_the_cell": {"Co": 8, "Mo": 51, "Ni": 14, "W": 25}, "structure": {"method": "A learned potential's quench, relaxed in r²SCAN by VASP.", "cubic_cell_side_angstrom": 11.335, "positions_angstrom": {"Co": [[7.23, 4.44, 1.96], [2.78, 7.46, 5.57], [8.45, 1.2, 1.2], [0.74, 3.89, 2.24], [2.17, 4.63, 9.48], [0.1, 4.54, 7.77], [4.21, 8.05, 7.91], [9.58, 3.83, 8.95]], "Mo": [[0.61, 2.52, 9.44], [6.26, 0.32, 5.93], [8.67, 1.62, 5.28], [7.09, 7.26, 4.06], [9.02, 8.65, 9.07], [8.48, 10.81, 7.01], [2.52, 7.35, 9.85], [5.26, 3.29, 1.28], [1.87, 3.09, 6.96], [2.38, 10.13, 5.44], [5.57, 9.05, 2.19], [7.53, 8.26, 11.08], [5.6, 10.57, 10.88], [0.46, 8.57, 4.95], [7.21, 2.18, 3.24], [2.2, 3.21, 0.21], [9.75, 1.71, 10.47], [1.45, 1.11, 4.97], [6.5, 3.08, 6.04], [10.43, 11.18, 8.75], [5.86, 4.75, 4.03], [1.5, 0.08, 7.82], [4.82, 3.47, 10.0], [2.68, 1.62, 2.18], [6.25, 9.65, 8.4], [10.82, 11.04, 5.57], [10.85, 4.61, 11.05], [1.77, 8.66, 7.56], [4.23, 6.83, 3.66], [5.6, 0.63, 1.95], [9.42, 3.44, 1.68], [1.29, 0.22, 10.87], [2.08, 3.27, 4.24], [8.59, 4.38, 4.2], [6.04, 6.54, 1.76], [7.13, 10.34, 3.96], [3.3, 4.66, 2.44], [10.14, 10.29, 0.33], [2.66, 8.74, 3.21], [10.68, 1.98, 7.05], [9.6, 11.04, 2.86], [0.18, 6.63, 9.12], [11.17, 8.34, 2.55], [9.66, 6.74, 4.76], [7.98, 11.03, 9.95], [6.41, 5.6, 10.77], [10.64, 2.0, 3.74], [3.81, 5.48, 0.04], [10.42, 8.65, 7.07], [10.33, 7.65, 0.01], [1.29, 6.13, 0.93]], "Ni": [[7.55, 10.41, 1.23], [9.28, 9.22, 4.64], [8.54, 6.01, 0.86], [3.98, 1.25, 11.21], [7.49, 5.65, 6.08], [6.48, 1.61, 10.95], [3.53, 7.62, 1.22], [3.41, 4.99, 5.22], [8.83, 6.02, 9.85], [0.4, 9.25, 9.55], [3.79, 1.53, 6.21], [4.54, 5.82, 8.94], [0.4, 6.54, 6.39], [8.96, 3.84, 6.65]], "W": [[0.01, 1.68, 1.16], [7.96, 3.59, 10.84], [1.31, 6.1, 3.91], [5.71, 1.38, 8.44], [4.11, 11.16, 3.92], [4.13, 10.67, 7.3], [1.04, 10.81, 2.62], [3.08, 1.76, 8.93], [3.49, 10.44, 1.19], [3.18, 10.05, 9.66], [8.21, 1.87, 8.13], [6.76, 7.07, 8.48], [9.4, 6.19, 7.48], [2.5, 5.92, 7.43], [8.59, 8.38, 2.21], [10.43, 5.82, 2.41], [6.96, 4.41, 8.38], [4.36, 3.82, 7.34], [5.19, 6.41, 6.35], [7.61, 8.36, 6.34], [11.1, 4.26, 5.17], [4.98, 8.02, 10.59], [1.43, 8.95, 0.45], [5.02, 8.91, 5.32], [4.66, 2.47, 4.07]]}}, "density": {"method": "The volume that VASP's r²SCAN gave after the learned potential's quench.", "known_error": "Against 31 measured amorphous metals it was 3% high on average, and its root-mean-square error in a change was 9%.", "g_per_cm3": 12.3}}